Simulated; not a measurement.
{"formula": "Y2Fe3B6", "space_group": "Cmmm", "property": "electric field gradients and quadrupole couplings", "method": {"name": "r²SCAN", "program": "dft", "known_error": "In our tests on 74 crystals, none a known magnet or with a U, 83 quadrupole couplings lay typically 10% from the measured ones, but small ones can be far off, and in four salts with nearly degenerate d orbitals Fe's Mössbauer splittings were mostly 1.6 to 3 times too large."}, "notes": ["The gradients are for atoms at rest. Vzz is the tensor's principal value of largest size. A coupling is the size of eQVzz/h, for the isotope's tabulated quadrupole moment Q (Stone, IAEA, INDC(NDS)-0833, 2021). A site's number counts its element's sites in the structure's order.", "The gradients are those of the magnetic state, whose order, uneven filling of the orbitals or slight distortion can give a site a gradient or an asymmetry that the structure's symmetry forbids. Where it makes a site's atoms differ, the largest is given. An NQR line leaves out the hyperfine field of that order, which would split it.", "The remaining notes are on the crystal's structure and ground state.", "r²SCAN puts the magnetic metals Cr, Fe and Co too low in energy beside many of their compounds, so one that has been made can seem unstable, most of all where that element is among its competing phases.", "r²SCAN can give a metal moments that are too large, or that the real one lacks, and can choose the wrong order."], "caution": "Some of these results are doubtful; see the notes after them.", "values": {"sites": {"Y": {"Vzz_1e21_V_per_m2": 4.31, "asymmetry": 0.67}, "Fe1": {"Vzz_1e21_V_per_m2": -1.31, "asymmetry": 0.43}, "Fe2": {"Vzz_1e21_V_per_m2": -1.56, "asymmetry": 0.13}, "B1": {"Vzz_1e21_V_per_m2": 0.38, "asymmetry": 0.23, "Vzz_axis": "along c", "isotope": "11B", "quadrupole_coupling_size_MHz": 0.369, "highest_NQR_line_MHz": 0.186}, "B2": {"Vzz_1e21_V_per_m2": -0.79, "asymmetry": 0.17, "Vzz_axis": "at 19° to its shortest bond (to B)", "isotope": "11B", "quadrupole_coupling_size_MHz": 0.777, "highest_NQR_line_MHz": 0.39}}}, "structure": {"cell": {"a": 7.62, "b": 8.949, "c": 3.481}, "sites": [["Y", "4i", 0, 0.2151, 0], ["Fe", "2c", 0.5, 0, 0.5], ["Fe", "4g", 0.292, 0, 0], ["B", "4h", 0.1195, 0, 0.5], ["B", "8q", 0.2345, 0.3469, 0.5]], "relaxed_in": "r²SCAN", "starting_structure": "a calculated one from the Alexandria database"}, "ground_state": {"method": "r²SCAN", "program": "dft", "energy_above_hull_meV_per_atom": 29, "magnetic_order": "antiferromagnetic"}, "notes_on_the_results": {"notes": ["By Löwdin's projections, B1's p orbital along the axis of Vzz holds 0.92 electrons, and the two across it 0.87 each on average; B2's p orbital along the axis of Vzz holds 0.90 electrons, and the two across it 0.91 each on average. These counts move charge from anions to cations, so they compare only between sites with like neighbours, and to about 0.03 electron. In our tests an imbalance of under 0.2 electron followed the gradient poorly.", "At Y, Fe1 and Fe2, a coarser mesh of k-points may change the gradient by up to a quarter, or by 0.04 × 10²¹ V/m² where it is small."]}, "run_times": {"this_property": ["r²SCAN single point with electric field gradients, 2 runs (22 atoms, spin-polarised): 39 s (378 k-points) and 68 s (792 k-points) on 16 vCPUs (AMD EPYC).", "r²SCAN single point (22 atoms, 378 k-points, spin-polarised): 48 s on 16 vCPUs (AMD EPYC).", "Together these used 41 vCPU-minutes."]}}